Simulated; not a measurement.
{"formula": "WNi12Sn3", "space_group": "P4/mmm", "property": "orbital make-up of the electronic states", "method": {"name": "r²SCAN, with Löwdin's projections of the states", "program": "our DFT code", "known_error": "In our tests on 61 crystals, our DFT code and VASP agreed within 0.05 eV on a centre and 1 point on a share nine times in ten, but another choice of orbitals often changes a share by 10 to 60% of itself, and typically moves a centre by 0.1 eV, or by 0.3 for an early metal's d and 0.7 for a metal's p."}, "notes": ["Our DFT code projects the states on free atoms' orbitals, made orthogonal by Löwdin's method, and our own script averages over energy, so counts and shares are approximate.", "A shell's centre is the mean energy of the middle 80% of its filled states, over all its element's atoms, and its marks are the means around their 10% and 90% points. Its count includes its share of the bonds, so a formally empty shell has one too.", "Energies are from the Fermi level, and states are counted down to −12 eV, or −17 for W 5d, Sn 5s and Sn 5p. A shell may have gaps between its marks, so its centre is a mean and needn't be a level. Weight in a distant band can pull a mark far out, and the centre too.", "Densities of states are of both spins, and are converged to about 5%, except beside narrow peaks and in dips. Those at the Fermi level are averaged over about 0.1 eV, so beside a steep edge they take in its tail.", "The rest of the states lies in shells that aren't named, such as most elements' outer s, or in no orbital, as between the atoms. Most metals' empty p shells aren't projected on, so their neighbours' counts and shares take in part of that weight.", "These states are calculated without spin–orbit coupling, which would split Sn 5p and W 5d."], "structure": {"cell": {"a": 3.671, "c": 14.625}, "sites": [["W", "1a", 0, 0, 0], ["Ni", "1c", 0.5, 0.5, 0], ["Ni", "1d", 0.5, 0.5, 0.5], ["Ni", "2h", 0.5, 0.5, 0.244], ["Ni", "4i", 0, 0.5, 0.1163], ["Ni", "4i", 0, 0.5, 0.373], ["Sn", "1b", 0, 0, 0.5], ["Sn", "2g", 0, 0, 0.2488]], "relaxed_in": "r²SCAN", "starting_structure": "a calculated one from the Alexandria database"}, "values": {"filled_shells": {"W 5d": {"electrons_per_atom": 5.0, "centre_eV": -4.17, "lower_mark_eV": -5.9, "upper_mark_eV": -1.6}, "Ni 3d": {"electrons_per_atom": 8.9, "centre_eV": -2.22, "lower_mark_eV": -4.1, "upper_mark_eV": -0.9}, "Sn 5s": {"electrons_per_atom": 1.4, "centre_eV": -8.88, "lower_mark_eV": -11.0, "upper_mark_eV": -3.6}, "Sn 5p": {"electrons_per_atom": 3.0, "centre_eV": -4.78, "lower_mark_eV": -7.5, "upper_mark_eV": -2.0}}, "states_at_the_fermi_level_per_eV_per_atom": 0.66, "mean_states_per_eV_per_atom_in_ranges_from_the_fermi_level": {"−1.5 to 0 eV": 1.44, "−0.3 to 0 eV": 0.35, "0 to 0.3 eV": 1.04, "0 to 1.5 eV": 0.6}, "shares_at_the_fermi_level_percent": {"Ni 3d": 66, "W 5d": 19, "Sn 5p": 10, "the rest": 5}, "states_at_the_fermi_level_per_eV_per_atom_of_its_element": {"W 5d": 1.97, "Ni 3d": 0.58, "Sn 5s": 0.012, "Sn 5p": 0.34}}, "ground_state": {"method": "r²SCAN", "program": "our DFT code", "energy_above_hull_meV_per_atom": 24, "magnetic_order": "none"}, "notes_on_the_results": {"notes": ["Within 1.5 eV of the Fermi level the density of states, per eV and atom and averaged over about 0.1 eV, is highest (3.08) at −1.40 eV. It stays above half of that from −2.98 to −0.88 eV, which reaches beyond those 1.5 eV. Within 1.5 eV of the Fermi level it is lowest (0.27) at −0.25 eV."]}, "run_times": {"this_property": ["Our DFT code, r²SCAN single point with density of states (16 atoms, 300 k-points, 1,620-point k-mesh for the density of states): 60 s on 16 vCPUs (Intel Xeon)."]}}